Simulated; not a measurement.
{"formula": "Na3PmCl6", "space_group": "R3", "property": "relaxed structure and formation energy", "method": {"name": "r²SCAN+rVV10", "program": "our DFT code"}, "notes": ["A learned potential took the relaxation's first steps, and DFT finished it. No distortion of lower symmetry was looked for, except any that an order of spins or orbitals brings, so the crystal may be unstable against one.", "The hull is built from a list of measured and predicted phases of these elements, in the same method. Most of those were relaxed by a learned potential and then loosely by DFT, which in a few left the potential's cell as it was.", "The density takes Pm's mass number as 145.", "A label such as Na1 counts that element's sites, in the structure's order.", "The formation energy is relative to bcc Na, double hcp Pm and Cl₂ molecules.", "Pm is calculated as trivalent, with its 4f electrons held in the core, so their moment and levels are left out. Its PAW file is pslibrary's, regenerated with an added f projector that was set by agreement with VASP.", "Holding 4f in the core leaves false steps in formation energy from one lanthanide to the next. The energy above the hull mostly cancels these steps. A frozen 4f shell overstates the lanthanides' contraction. In our r²SCAN tests against measured cells, insulators' volumes were typically 2% too large with Pr or Nd and 1 to 2% too small with Dy to Tm, against 0.5% too large with Y, La or Lu.", "Promethium has no stable isotope, so this crystal is radioactive.", "The gap in r²SCAN+rVV10 is usually too narrow, but the 4f levels that are left out, above all Pr's and Tb's, can really lie inside a wide gap, and make the real one narrower still."], "values": {"formation_energy_eV_per_atom": -2.352, "energy_above_hull_meV_per_atom": 39, "band_gap_eV": 5.64, "gap_is_direct": false, "least_direct_gap_eV": 5.7, "density_g_per_cm3": 2.71, "volume_Å3_per_atom": 26.11, "magnetic_order_without_4f_moments": "none", "dimensions_of_bonding": 3, "is_polar": true, "nearest_neighbours_Å": {"Pm–Cl": 2.71, "Na–Cl": 2.73}, "neighbours": {"Na1": "6 Cl (3 at 2.73 and 3 at 2.84 Å) [NaCl₆ octahedron, angles 82 to 101°]", "Na2": "6 Cl (3 at 2.74 and 3 at 2.85 Å) [NaCl₆ octahedron, angles 81 to 101°]", "Na3": "6 Cl (3 at 2.74 and 3 at 2.86 Å) [NaCl₆ octahedron, angles 79 to 103°]", "Pm": "6 Cl (3 at 2.71 and 3 at 2.74 Å) [PmCl₆ octahedron, angles 83 to 98°]", "Cl1": "1 Pm at 2.71 Å and 3 Na (1 at 2.74, 1 at 2.84 and 1 at 2.85 Å)", "Cl2": "3 Na (1 at 2.73, 1 at 2.74 and 1 at 2.86 Å) and 1 Pm at 2.74 Å"}, "shortest_distances_of_other_pairs_Å": {"Na–Pm": 3.71, "Na–Na": 3.75}, "lowest_mixture_of_other_formulas": [{"formula": "NaCl", "space_group": "Fm-3m", "share_of_atoms": 0.6, "formation_energy_eV_per_atom": -2.147, "structure_is_from": "the Materials Project"}, {"formula": "PmCl3", "space_group": "P6_3/m", "share_of_atoms": 0.4, "formation_energy_eV_per_atom": -2.756, "structure_is_by_analogy": true}], "energy_above_that_mixture_meV_per_atom": 39}, "structure": {"cell": {"a": 6.952, "c": 18.71}, "sites": [["Na", "3a", 0, 0, 0], ["Na", "3a", 0, 0, 0.2002], ["Na", "3a", 0, 0, 0.4963], ["Pm", "3a", 0, 0, 0.6947], ["Cl", "9b", 0.0305, 0.3526, 0.7662], ["Cl", "9b", 0.0309, 0.6655, 0.2671]], "relaxed_in": "r²SCAN+rVV10", "before_relaxation": {"source": "a calculated one from the Alexandria database", "space_group": "R3", "cell": {"a": 7.09, "c": 19.17}, "sites": [["Na", "3a", 0, 0, 0], ["Na", "3a", 0, 0, 0.2009], ["Na", "3a", 0, 0, 0.4951], ["Pm", "3a", 0, 0, 0.6947], ["Cl", "9b", 0.0314, 0.3464, 0.7657], ["Cl", "9b", 0.0363, 0.6675, 0.2687]]}}, "notes_on_the_results": {"notes": ["Through its 6 Cl, Na1 shares a face with 1 Na, edges with 3 Pm, and corners with 9 Na (Na–Cl–Na 119 to 133°). Through its 6 Cl, Na2 shares a face with 1 Na, edges with 3 Na, and corners with 3 Na (Na–Cl–Na 119°) and 6 Pm. Through its 6 Cl, Na3 shares a face with 1 Pm, edges with 3 Na, and corners with 6 Na (Na–Cl–Na 129 to 133°) and 3 Pm. Through its 6 Cl, Pm shares a face with 1 Na, edges with 3 Na, and corners with 9 Na.", "Another structure of this formula, one built by analogy with a form of Na₃YCl₆, in space group P2_1/c, lies 9 meV per atom above the crystal.", "No moments survive from a start with parallel spins.", "The band gap is indirect, from Γ to the zone-boundary point k = (0, 0.5, 1). The least direct gap lies at the zone-boundary point k = (0, 0.5, 1). Here k is in the reciprocal axes of the conventional cell."], "on_the_method": {"known_error": "On compounds with a large volume per atom in our tests, it missed measured formation enthalpies by 0.06 eV per atom and volumes by 1.7% on average. Its competing phases and elements may have used any of our builds. Put on one zero, their energies agreed within 0.13 meV per atom in nine of ten, but about one magnetic run in fifty ended in another state."}}, "run_times": {"relaxation_and_ground_state": ["The learned potential PET-OMat, first guess at the structure, which DFT may not use (10 atoms): 6 s on 4 vCPUs (Intel Xeon).", "Our DFT code, r²SCAN+rVV10 single point, 2 runs (10 atoms): 13 s (50 k-points, spin-polarised) and 15 s (162 k-points) on 4 vCPUs (Intel Xeon).", "Our DFT code, r²SCAN+rVV10 relaxation (10 atoms, 50 k-points, 5 steps): 8 s on 16 vCPUs (Intel Xeon).", "Our DFT code, r²SCAN+rVV10 single point with band energies, 2 runs (10 atoms, 50 k-points): 12 s (bands at 10 k-points) and 20 s (bands at 41 k-points) on 4 vCPUs (Intel Xeon).", "Together these used 6.5 vCPU-minutes."]}}